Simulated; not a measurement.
{"formula": "MnTi3O8", "space_group": "P6_3mc", "property": "Bader charges", "method": {"name": "r²SCAN+U (U = 1.7 eV on Mn and 1.4 eV on Ti), with Bader's analysis of the density", "program": "our DFT code", "known_error": "In our tests on over 100 crystals, our DFT code's and VASP's mean charges of an element differed by 0.01 e in the median, and by about 0.3 e at most, in perchlorates, where our DFT code's match a calculation with all the electrons."}, "notes": ["Sites are numbered by element in the order of the structure's list, and are given only where an element's atoms differ by 0.05 e or more.", "A Bader charge is not an oxidation state: in a salt it's usually smaller, and in an alloy it also counts how the atoms share the space.", "Our own script averages the atoms' charges, and gives any maximum of the density on a bond between two like atoms of a non-metal or metalloid to those atoms.", "The remaining notes are on the crystal's structure and ground state.", "In our tests on oxides, the gap in r²SCAN with a U missed measured ones by 0.5 eV on average, and was about as often too wide as too narrow.", "r²SCAN+U can choose the wrong magnetic order, or give one to a crystal that really has none."], "values": {"mean_charges_e": {"Mn": 2.03, "Ti": 2.36, "O": -1.14}, "charges_of_unlike_sites_e": {"O1": -1.18, "O2": -1.17, "O3": -1.18, "O4": -1.08}, "mean_basin_volumes_Å3": {"Mn": 6.8, "Ti": 6.9, "O": 13.1}}, "structure": {"cell": {"a": 5.908, "c": 8.728}, "sites": [["Mn", "2b", "1/3", "2/3", 0], ["Ti", "6c", 0.1667, 0.8333, 0.2766], ["O", "2a", 0, 0, 0.1702], ["O", "2b", "1/3", "2/3", 0.3876], ["O", "6c", 0.1738, 0.8262, 0.8774], ["O", "6c", 0.4726, 0.5274, 0.1381]], "relaxed_in": "r²SCAN+U (U = 1.7 eV on Mn and 1.4 eV on Ti)", "starting_structure": "a calculated one from the Alexandria database"}, "ground_state": {"method": "r²SCAN+U", "program": "our DFT code", "energy_above_hull_meV_per_atom": 101, "magnetic_order": "ferromagnetic"}, "run_times": {"this_property": ["Our DFT code, r²SCAN+U single point with Bader charges (24 atoms, 240 k-points, spin-polarised): 41 s on 16 vCPUs (AMD EPYC)."]}}